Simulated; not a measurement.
{"step": "AlHF2* → AlF2* + H*", "face": "RhAl(110)", "about": "Part of a network of reactions for the thermal atomic layer deposition of RhAl on itself. The slab was cut from the crystal at rev-vdW-DF2's lattice (a = 2.990 Å), and is 6.4 Å thick, with its lowest 50% of atoms held and Al and Rh outermost. In rev-vdW-DF2 it had the lowest surface energy of 8 endings of 5 low-index faces that aren't polar, each in its smallest cell, at chemical potentials midway between those of the film's equilibria with its two neighbouring solids. In rev-vdW-DF2's tests of this slab with Cl, CO and an adatom, a finer k-mesh than the energies' moved an energy of adsorption by up to 0.04 eV (2.3%), a wider cell (where the site was the same) by 0.009 eV (0.5%), and more held layers by 0.06 eV (3.7%), where the percentages are of those energies' mean size.", "method": "Plane-wave PAW DFT in our DFT code. rev-vdW-DF2 made the structures and vibrations, from starts that learned potentials proposed, and r²SCAN+rVV10, optB88-vdW and RPBE are single points on those structures. optB88-vdW is close kin to rev-vdW-DF2, so their agreement shows little, and RPBE has no dispersion, so it binds large fragments too weakly. A star marks what is adsorbed. Each fragment is alone in its cell on a clean face, where a film that grows is crowded and rough. Energies are electronic, with no zero-point energy unless they say so. The slab is Al32Rh32, with its lowest 32 atoms held, in a cell of 1.01 nm² by 22.5 Å, with a dipole correction. Its k-mesh is 2×2 shifted for structures and 3×3 for energies, which are extrapolated from a Gaussian smearing of 0.2 eV. Each energy had a search for lower electronic states. rev-vdW-DF2's also tested for a magnet, and the other methods have spin only where it found one. Wavenumbers are with the slab held still, so by the reduced mass the stretch of a bond to one of its atoms is too low, by up to about half where that atom is much the lighter. Reactants and products are each at their lowest found, and apart, from runs that aren't among those timed here. Free molecules and solids were relaxed in rev-vdW-DF2 too, in cells and meshes of their own, and each method has one cutoff for them and the slab. Atoms count as bonded within 1.22 times the sum of their covalent radii plus 0.1 Å, and hollows of different stacking aren't told apart.", "search": "The learned potential PET-MAD began 18 scans and 40 guesses with the bonds half made, and refined the lowest, which it also tried at 24 other places. Another learned potential climbed from 32 copies of the lowest tops. DFT tried 1 of the lowest paths, and a lower one may exist. Moves between sites and conformers are taken to be faster than the step. One calculator jumped between all these structures, which is the likely cause of any warning on its trajectory's energy.", "known_errors": ["Against 15 barriers of small molecules on Ru, Rh, Ir and NiAl, derived from measurements (three are those of functionals that match molecular beams, one of them RPBE), the mean absolute error was 0.41 eV (46% of the mean size) in rev-vdW-DF2, 0.50 (55%) in r²SCAN+rVV10, 0.35 (39%) in optB88-vdW and 0.16 (18%) in RPBE. On average rev-vdW-DF2 put the 7 from the gas 0.56 eV (77%) too low, the 5 splittings on the surface 0.29 eV (31%) too low and the 3 recombinations 0.28 eV (22%) too high. In rev-vdW-DF2, 29 differences between them of over 0.2 eV (0.87 on average) were 58% off, and 86% had the right sign. So rev-vdW-DF2 missed our pass mark (0.2 eV and 25%, with differences under 50% off and 85% right in sign). RPBE met it. Trends between faces are barely tested. No measured case had a halogen, a precursor or a large ligand, or was on Mo or a silicide.", "In all 26 whole reactions that were checked against tabulated enthalpies (of metal halides, carbonyls and RuO₄), all four methods put the way from the gaseous precursor to the film too far uphill, by a mean 1.6 to 1.9 eV a molecule (47% to 57% of the mean size). Their spread doesn't show this error, and how it's shared among the steps is unknown.", "A random 162 steps were searched again on PET-MAD alone, about three times as hard and from another seed. In rev-vdW-DF2 its top was over 0.1 eV lower (about 14% of a typical barrier) in 24, and that much higher in 11. Only 10 of the lower ones were converged saddles that lead to the products, and those were at most 0.5 eV lower.", "As a test of the program alone, VASP made r²SCAN+rVV10 single points on the same structures for 1099 steps of smaller fragments without spin. Its barriers differed from our DFT code's by a mean 0.004 eV (0.6% of their mean size), and by at most 0.03."], "outcome": "The top is a saddle that was converged on DFT's forces, with a negative curvature along its mode. DFT relaxations from its two sides gave the structures before and after it. Those could stop at 0.05 eV/Å, so either may be a shelf and no true minimum.", "top_above_the_reactants_eV": {"rev-vdW-DF2": 0.03, "r²SCAN+rVV10": 0.04, "optB88-vdW": 0.04, "RPBE": 0.03, "range": "0.01 eV, of values near zero (0.01 eV without RPBE)"}, "top_above_the_free_molecule_eV": {"rev-vdW-DF2": -2.6, "r²SCAN+rVV10": -2.99, "optB88-vdW": -2.52, "RPBE": -2.0, "range": "0.99 eV, 39% of their mean size (0.47 eV without RPBE)", "signs": "agree"}, "reaction_energy_eV": {"rev-vdW-DF2": -0.01, "r²SCAN+rVV10": 0.04, "optB88-vdW": 0.01, "RPBE": 0.0, "range": "0.05 eV, of values near zero (0.05 eV without RPBE)", "signs": "too near zero to tell"}, "rates": {"about": "By transition-state theory, at kT/h over the highest in free energy of the top and the two sides, with no tunnelling, diffusion or count of equivalent paths. Where two fragments meet, a constant is per site, and is to be multiplied by both coverages. The adsorbate's atoms vibrate harmonically on a rigid slab, with imaginary modes and those under 50 cm⁻¹ raised to that, which understates the entropy of what is loosely bound.", "°C": [200, 300, 400], "forward": {"rev-vdW-DF2_zero_point_change_to_the_top_eV": -0.04, "rev-vdW-DF2_prefactor_over_the_top_at_300_°C_per_s": "9.5e+12", "log10_rate_constant_per_s": {"rev-vdW-DF2": [13.0, 13.1, 13.1], "r²SCAN+rVV10": [13.0, 13.0, 13.1], "optB88-vdW": [13.0, 13.0, 13.0], "RPBE": [13.0, 13.1, 13.1], "range": [0.0, 0.1, 0.1], "range_without_RPBE": [0.0, 0.1, 0.1]}}, "backward": {"rev-vdW-DF2_zero_point_change_to_the_top_eV": -0.02, "rev-vdW-DF2_prefactor_over_the_top_at_300_°C_per_s": "7.6e+12", "log10_rate_constant_per_s": {"rev-vdW-DF2": [12.5, 12.7, 12.8], "r²SCAN+rVV10": [13.0, 13.0, 13.0], "optB88-vdW": [12.7, 12.8, 12.8], "RPBE": [12.6, 12.8, 12.8], "range": [0.5, 0.3, 0.2], "range_without_RPBE": [0.5, 0.3, 0.2]}}, "from_the_gas": {"about": "Of an ideal gas that is trapped at every collision, and then either leaves or takes this step, on 15 sites a nm².", "collisions_per_site_and_s_at_10_Pa": [9900.0, 9000.0, 8300.0], "log10_chance_per_collision": {"rev-vdW-DF2": [0.0, 0.0, 0.0], "r²SCAN+rVV10": [0.0, 0.0, 0.0], "optB88-vdW": [0.0, 0.0, 0.0], "RPBE": [0.0, 0.0, 0.0], "range": [0.0, 0.0, 0.0], "range_without_RPBE": [0.0, 0.0, 0.0]}}}, "in_rev-vdW-DF2": {"apart": {"AlHF2*": "Al to 2 Al and 2 Rh; F to 1 Al; H to 1 Rh", "AlF2*": "Al to 2 Al and 2 Rh; F to 1 Al", "H*": "H to 1 Al and 2 Rh"}, "along_the_path": {"before": {"eV_against_the_top_on_the_structures_mesh": -0.04, "parting_Al1–H4_Å": 2.01, "bonded": "Al to 2 Al and 2 Rh; F to 1 Al; H to 1 Rh"}, "top": {"eV_against_the_top_on_the_structures_mesh": 0.0, "parting_Al1–H4_Å": 2.61, "bonded": "Al to 2 Al and 2 Rh; F to 1 Al; H to 1 Rh"}, "after": {"eV_against_the_top_on_the_structures_mesh": -0.06, "parting_Al1–H4_Å": 3.18, "bonded": "Al to 2 Al and 2 Rh; F to 1 Al; H to 2 Rh"}}, "at_the_top": {"bonds_to_the_slab_Å": {"Al1–Rh(s)": [2.48, 2.54], "Al1–Al(s)": [2.74, 2.99], "F3–Al(s)": [1.93], "H4–Rh(s)": [1.66]}, "own_bonds_Å": {"Al1–F2": 1.66, "Al1–F3": 1.81}, "bader_charge_e": 0.08, "bader_charges_e": {"Al1": 2.16, "F2": -0.87, "F3": -0.95, "H4": -0.25}, "work_function_eV": {"clean": 5.05, "with_it": 5.6}, "d_band_centre_of_the_bonded_atoms_when_clean_eV": -1.61, "largest_move_of_a_slab_atom_Å": 0.21, "wavenumbers_cm-1": "271i 80 91 142 177 187 229 322 383 519 825 1646", "structure_Å": "Al1 0.00 0.00 1.90; F2 -0.56 0.45 3.40; F3 1.51 -0.97 2.08; H4 1.76 1.82 1.23; Al(s) -1.84 1.35 -0.03; Al(s) 1.76 -1.20 0.18; Rh(s) -0.91 -1.07 -0.14; Rh(s) 0.79 1.39 -0.06"}}, "notes": ["No barrier was sought between the gas and its adsorbed state."], "run_times": ["a search for a fragment's poses with the learned potential PET-MAD (68 atoms): 226 s on 16 vCPUs (AMD EPYC).", "a search for a step's saddles with the learned potential PET-MAD (68 atoms): 758 s on 16 vCPUs (Intel Xeon).", "rev-vdW-DF2 search for a saddle and its ends in our DFT code, with the learned potential PET-MAD choosing the steps (68 atoms): 559 s on 16 vCPUs (Intel Xeon).", "rev-vdW-DF2 relaxation of a slab in our DFT code (64 atoms): 21 s on 16 vCPUs (AMD EPYC).", "rev-vdW-DF2 single point on a slab in our DFT code, with a search for lower electronic states, 3 runs (64 to 68 atoms): 12 to 156 s each on 16 vCPUs (AMD EPYC).", "r²SCAN+rVV10 single point on a slab in our DFT code, with a search for lower electronic states, 2 runs (64 to 68 atoms): 55 to 307 s each on 16 vCPUs (AMD EPYC, Intel Xeon).", "optB88-vdW single point on a slab in our DFT code, with a search for lower electronic states, 2 runs (64 to 68 atoms): 19 to 47 s each on 16 vCPUs (AMD EPYC, Intel Xeon).", "RPBE single point on a slab in our DFT code, with a search for lower electronic states, 2 runs (64 to 68 atoms): 16 to 24 s each on 16 vCPUs (AMD EPYC).", "searches for saddles and their ends with a learned potential, and not DFT (68 atoms): 5 s on one shared H100.", "rev-vdW-DF2 force constants of an adsorbate by finite differences in our DFT code (68 atoms): 277 s on 16 vCPUs (Intel Xeon)."]}